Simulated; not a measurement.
{"formula": "Ca2Ag6In", "space_group": "P-3m1", "property": "optical response and colour of a metal", "method": {"name": "r²SCAN", "program": "dft", "known_error": "In our tests on 21 metals, its reflectance near 633 nm missed the measured one by 4 percentage points in the median, but by 19 to 28 in copper, TiN and AuAl₂, and in an earlier test by 38 in VN."}, "notes": ["The spectrum is that of independent particles, without local fields or spin–orbit coupling. The free electrons' damping isn't calculated, but taken as 0.1 eV. The transitions between bands are smeared by 0.1 eV, and their lifetimes, which would smooth peaks and dips, are left out.", "A reflectance is a flat surface's at normal incidence, and the colour is that of its mirror reflection in daylight. They and ε are means over polarisations. The film is free-standing and has that mean ε, and the sunlight is AM1.5G. The sphere is far smaller than the wavelength, and a value for a range is a mean over photon energy.", "r²SCAN puts the filled d bands of Ag too high, so any transitions from them begin too low, in a true metal by some tenths of an eV.", "The lowest plasmon is taken as the first energy at which ε₁ rises through zero with an ε₂ under 2, or under 5 if that zero is sharp. The strongest peak of energy loss can lie far higher."], "structure": {"cell": {"a": 5.939, "c": 6.388}, "sites": [["Ca", "2d", "1/3", "2/3", 0.1453], ["Ag", "6i", 0.1769, 0.8231, 0.6668], ["In", "1a", 0, 0, 0]], "relaxed_in": "r²SCAN", "starting_structure": "a calculated one from the Alexandria database"}, "values": {"unscreened_plasma_energy_of_free_electrons_eV": 4.8, "least_unscreened_plasma_energy_over_polarisations_eV": 4.39, "polarisation_of_plasmon_and_onset": "along c", "lowest_plasmon_eV": 3.76, "interband_onset_eV": null, "width_of_clear_window_above_plasmon_eV": 0.0, "reflectance_percent": {"450 nm": 78, "550 nm": 79, "633 nm": 79, "650 nm": 79}, "permittivity_at_633_nm": {"ε1": -17, "ε2": 11}, "interband_ε2": {"0.5 eV": 101, "0.75 eV": 74, "1 eV": 50, "1.25 eV": 28, "1.5 eV": 19, "2 eV": 10, "3 eV": 2.7, "5 eV": 3.9}, "plasmonic_quality_−ε1/ε2_at_633_nm": 1.5, "colour_CIELAB": {"L*": 91, "a*": -1, "b*": 1, "C*": 1}, "sunlight_absorbed_by_an_opaque_piece_percent": 22, "daylight_through_a_10_nm_film_percent": 36, "width_of_hyperbolic_range_eV": 0.0, "absorption_of_a_small_sphere_in_water_um2_per_um3": {"400 to 700 nm": 28, "700 to 1350 nm": 3.0}, "mean_interband_ε2_from_800_to_2500_nm": 52}, "ground_state": {"method": "r²SCAN", "program": "dft", "energy_above_hull_meV_per_atom": 30, "magnetic_order": "none"}, "notes_on_the_results": {"notes": ["The free electrons' plasma energy is 4.80 eV (4.4 across c and 5.5 along c). The plasmon is given for light polarised along c, where the crystal conducts best. With the transitions between bands, the lowest plasmon lies at 3.76 eV, where that polarisation's ε₁ rises through zero and ε₂, with the free electrons' part, is 2.0. By axis, the lowest plasmons are: 8.00 eV across c and 3.76 eV along c.", "Up to 8 eV, the mean ε₂ of the transitions between bands has a local peak of 4.2 at 5.6 eV. For light polarised along c, the ε₂ of the transitions between bands is already over 1 at 0.3 eV, the lowest energy that is looked at, so no onset is given. It is over 1 at the plasmon, so no clear window, in which it would stay under 1, opens there.", "At 633 nm, depending on the polarisation, it reflects 76% across c and 85% along c, a contrast of 9 points.", "Between 0.5 and 5 eV, a small sphere of it in water absorbs with its most prominent peak at 3.29 eV, where its cross-section for each volume is 157 μm² per μm³ and ε is −3.0 + 1.6i for the polarisation that absorbs most. The sphere's plasmon needs ε₁ near −3.5 and a small ε₂.", "From 4.58 eV to 5.53 eV, ε₁ is negative for one polarisation and positive for another, and that is the widest of several such stretches. But to count as hyperbolic it has to be larger in size than ε₂ in both, and no such range is 0.05 eV wide. Within that stretch it comes nearest at 5.27 eV, where ε is −0.76 + 3.6i across c and 0.89 + 4.2i along c."]}, "run_times": {"this_property": ["r²SCAN single point with independent-particle optics (9 atoms, 448 k-points, 141 bands, k·p interpolation between the k-points): 2.3 min on 4 vCPUs (Intel Xeon)."]}}